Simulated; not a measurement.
{"formula": "MgPt2Ag", "space_group": "I4/mmm", "property": "relaxed structure and formation energy", "method": {"name": "r²SCAN", "program": "our DFT code", "known_error": "On alloys and other crystals with few anions or none in our tests, it missed measured formation enthalpies by 0.05 eV per atom and volumes by 1.5% on average. Its competing phases and elements may have used any of our builds. Put on one zero, their energies agreed within 0.13 meV per atom in nine of ten, but about one magnetic run in fifty ended in another state."}, "notes": ["A learned potential took the relaxation's first steps, and DFT finished it. No distortion of lower symmetry was looked for, except any that an order of spins or orbitals brings, so the crystal may be unstable against one.", "The values with spin–orbit coupling rest on a further run, with no atom moved. All the others leave it out. In our tests on six compounds, our DFT code and VASP differed by 0.01 eV per atom on average in the coupling's effect on the formation energy.", "The hull is built from a list of measured and predicted phases of these elements, in the same method. Most of those were relaxed by a learned potential and then loosely by DFT, which in a few left the potential's cell as it was.", "In our tests the cohesive energies of 22 transition metals missed by 0.4 eV per atom on average, and a compound carries its elements' errors in proportion.", "The states at the Fermi level are averaged over about 0.1 eV.", "The formation energy is relative to hcp Mg, fcc Pt and fcc Ag.", "Our list of phases has no other structure of this formula, so none was compared."], "values": {"formation_energy_eV_per_atom": -0.466, "energy_above_hull_meV_per_atom": 74, "cohesive_energy_eV_per_atom": 4.45, "band_gap_eV": 0.0, "states_at_fermi_level_per_eV_per_atom": 0.34, "unenhanced_sommerfeld_coefficient_mJ_per_K2_per_mol_of_atoms": 0.79, "density_g_per_cm3": 13.67, "volume_Å3_per_atom": 15.86, "magnetic_order": "none", "formation_energy_with_spin_orbit_eV_per_atom": -0.436, "band_gap_with_spin_orbit_eV": 0.0, "states_at_fermi_level_with_spin_orbit_per_eV_per_atom": 0.35, "dimensions_of_bonding": 3, "is_polar": false, "nearest_neighbours_Å": {"Mg–Pt": 2.81, "Pt–Ag": 2.81}, "neighbours": {"Mg": "8 Pt at 2.81 Å and 4 Ag at 2.84 Å [cuboctahedron]", "Pt": "4 Mg at 2.81 Å, 4 Ag at 2.81 Å and 4 Pt at 2.84 Å [cuboctahedron]", "Ag": "8 Pt at 2.81 Å and 4 Mg at 2.84 Å [cuboctahedron]"}, "lowest_mixture_of_other_formulas": [{"formula": "MgPt3", "space_group": "Pm-3m", "share_of_atoms": 0.5, "formation_energy_eV_per_atom": -0.625, "structure_is_from": "the Materials Project"}, {"formula": "MgPt", "space_group": "P4/mmm", "share_of_atoms": 0.25, "formation_energy_eV_per_atom": -0.912, "structure_is_by_analogy": true}, {"formula": "Ag", "share_of_atoms": 0.25}], "energy_above_that_mixture_meV_per_atom": 74}, "structure": {"cell": {"a": 4.012, "c": 7.88}, "sites": [["Mg", "2a", 0, 0, 0], ["Pt", "4d", 0, 0.5, 0.25], ["Ag", "2b", 0, 0, 0.5]], "relaxed_in": "r²SCAN", "before_relaxation": {"source": "a calculated one from the Alexandria database", "space_group": "I4/mmm", "cell": {"a": 4.037, "c": 7.991}, "sites": [["Mg", "2a", 0, 0, 0], ["Pt", "4d", 0, 0.5, 0.25], ["Ag", "2b", 0, 0, 0.5]]}}, "notes_on_the_results": {"notes": ["No lower state came from starting with parallel spins."]}, "run_times": {"relaxation_and_ground_state": ["The learned potential PET-MAD, first guess at the structure, which DFT may not use (4 atoms): 7 s on 4 vCPUs (AMD EPYC).", "Our DFT code, r²SCAN single point, 4 runs (4 atoms): from 9 s (128 k-points, spin-polarised) to 14 s (576 k-points, spin-polarised, light settings) on 4 vCPUs (Intel Xeon), summing to 44 s.", "Our DFT code, r²SCAN relaxation (4 atoms, 600 k-points, 7 steps): 16 s on 4 vCPUs (Intel Xeon).", "Our DFT code, r²SCAN relaxation (4 atoms, 3,456 k-points, 5 steps): 19 s on 16 vCPUs (Intel Xeon).", "Our DFT code, r²SCAN single point with band energies (4 atoms, 800 k-points, bands at 301 k-points): 27 s on 4 vCPUs (Intel Xeon).", "Our DFT code, r²SCAN single point with density of states (4 atoms, 2,000 k-points): 18 s on 4 vCPUs (Intel Xeon).", "Our DFT code, r²SCAN+SOC single point with density of states (4 atoms, 2,000 k-points): 25 s on 16 vCPUs (Intel Xeon).", "Together these used 19 vCPU-minutes."]}}